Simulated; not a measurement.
{"formula": "MoTe2", "space_group": "P6_3/mmc", "property": "a dopant's or impurity's charge states, levels and formation energy", "of": {"defect": "Zn on Mo's site"}, "series": ["Guests on Mo's site in MoTe2 (P6_3/mmc)", "Zn on Mo's site in different crystals"], "results": {"r²SCAN+rVV10": {"method": {"name": "r²SCAN+rVV10 supercell at one k-point, searched from several starting structures in PBEsol, corrected for its size, and set against HSE06's band edges, with the energies of the states that are stable or nearly so from a larger supercell of 114 atoms at four k-points", "program": "VASP 6.6.1 for the supercells and the alignment of the band edges, and our DFT code for the host's permittivities, gap in HSE06 and competing phases, with our own scripts for the search, the relaxations and the size correction", "known_error": "As it's run here, against 16 measured levels of s and p elements on a site (12 in Si or Ge), this method was 0.09 eV off on average, or 7% of the gap (34% at worst), where guessing mid-gap is 31% off. That passed our mark. It gave no value for 2 more. The tests of the method as it's run here weren't blind: the calculation, and our rules for which values count, were refined after results on those cases had been seen, though nothing was fitted to them. Formation energies were checked only for 8 interstitial 3d metals in Si, and were 0.43 eV (16%) from measured ones on average, and mostly too low.", "formation_energies": "They are VASP's, all lowered by 0.01 eV, which is our DFT code's difference from it on single points at a charge of −1, each with its own elements. That is because VASP's PAW files here are lighter."}, "values": {"host_band_gap_in_HSE06_eV": 1.19, "stable_charges": null, "transition_levels": [{"charges": "+1/0", "above_valence_band_eV": null, "below_conduction_band_eV": null}, {"charges": "0/-1", "above_valence_band_eV": null, "below_conduction_band_eV": null}, {"charges": "-1/-2", "above_valence_band_eV": 0.83, "below_conduction_band_eV": 0.36}, {"charges": "-2/-3", "above_valence_band_eV": 1.11, "below_conduction_band_eV": 0.08}], "formation_energy_with_fermi_level_at_valence_band_top_eV": {"+1": 3.09, "0": null, "-1": 3.83, "-2": 4.66, "-3": 5.77, "-4": 7.34}, "formation_energy_with_fermi_level_in_mid_gap_eV": null, "growth_for_these_energies": {"favours_the_defect": "most", "chemical_potentials_from_elements_at_0_K_eV": {"Zn": -1.07, "Mo": -0.92}, "in_equilibrium_with": ["elemental Te", "solid ZnTe from the Materials Project"]}, "unpaired_electrons": {"+1": null, "0": null, "-1": null, "-2": 2, "-3": 1}, "capture_of_a_carrier": {"check_of_the_relaxation_energy": {"method": "r²SCAN+rVV10 in VASP, on its own structures, corrected for each cell's size", "in_the_first_supercell_at_one_k_point_eV": 0.04, "in_114_atoms_with_four_k_points_eV": 0.04}, "charge_before": -2, "captures": "hole", "zero_phonon_line_eV": 0.83, "relaxation_energy_eV": 0.04, "mean_phonon_energy_meV": null, "huang_rhys_factor": null, "classical_barrier_to_nonradiative_capture_eV": null, "emission_peak_if_radiative_eV": 0.79, "emission_width_at_300_K_eV": 0.11}}, "bader_charges": {"method": "Bader's partition of r²SCAN+rVV10's density in our DFT code, on VASP's structures and spins, in units of e. They are usually much smaller than formal charges.", "by_the_cell's_charge": {"+2": {"guest": 0.46, "atom_that_it_replaces": 0.68, "nearest_neighbours": [{"element": "Te", "count": 6, "in_the_perfect_crystal": -0.34}]}, "+1": {"guest": 0.43, "atom_that_it_replaces": 0.68, "nearest_neighbours": [{"element": "Mo", "count": 2, "mean_charge": 0.7, "in_the_perfect_crystal": 0.68}, {"element": "Te", "count": 5, "mean_charge": -0.29, "in_the_perfect_crystal": -0.34}]}, "0": {"guest": 0.4, "atom_that_it_replaces": 0.68, "nearest_neighbours": [{"element": "Mo", "count": 2, "mean_charge": 0.67, "in_the_perfect_crystal": 0.68}, {"element": "Te", "count": 4, "mean_charge": -0.38, "in_the_perfect_crystal": -0.34}]}, "−1": {"guest": 0.46, "atom_that_it_replaces": 0.68, "nearest_neighbours": [{"element": "Mo", "count": 2, "mean_charge": 0.66, "in_the_perfect_crystal": 0.68}, {"element": "Te", "count": 4, "mean_charge": -0.41, "in_the_perfect_crystal": -0.34}]}, "−2": {"guest": 0.43, "atom_that_it_replaces": 0.68, "nearest_neighbours": [{"element": "Mo", "count": 2, "mean_charge": 0.64, "in_the_perfect_crystal": 0.68}, {"element": "Te", "count": 4, "mean_charge": -0.44, "in_the_perfect_crystal": -0.34}]}, "−3": {"guest": 0.59, "atom_that_it_replaces": 0.68, "nearest_neighbours": [{"element": "Te", "count": 6, "mean_charge": -0.47, "in_the_perfect_crystal": -0.34}]}}}, "second_code": {"method": "Our DFT code repeated the stable states in r²SCAN+rVV10 as single points on VASP's structures and spins, with its own PAW files and its own energies of the elements. It then searched each for a lower electronic state, with the spin free and the atoms held. The structures, the band edges, any change in a larger supercell and any hydrogen-like estimate are taken from the first calculation, so those aren't checked.", "levels_above_valence_band": {"(−1/−2)": {"VASP_eV": 0.83, "dft_eV": 0.83, "difference_as_percent_of_the_gap": -0.1}, "(−2/−3)": {"VASP_eV": 1.11, "dft_eV": 1.12, "difference_as_percent_of_the_gap": 0.8}}, "search_by_charge": {"+2": "It found no state more than 0.05 eV lower.", "+1": "It found no state more than 0.05 eV lower.", "0": "It found no state more than 0.05 eV lower.", "−1": "It found no state more than 0.05 eV lower.", "−2": "It found no state more than 0.05 eV lower.", "−3": "It found no state more than 0.05 eV lower."}}}, "HSE06": {"method": {"name": "HSE06 supercell at one k-point, with the atoms relaxed from where r²SCAN+rVV10 left them after a search in PBEsol, and also from where the other hybrid did, and corrected for its size, with r²SCAN+rVV10's changes of energy in a larger supercell of 114 atoms at four k-points", "program": "Our DFT code, after the semilocal runs in VASP 6.6.1, with our own scripts for the search, the relaxations and the size correction", "known_error": "As it's run here, against 18 measured levels of s and p elements on a site (13 in Si or Ge), this method was 0.08 eV off on average, or 9% of the gap (36% at worst), and mostly too high, where guessing mid-gap is 32% off. That passed our mark. The tests of the method as it's run here weren't blind: the calculation, and our rules for which values count, were refined after results on those cases had been seen, though nothing was fitted to them."}, "values": {"host_band_gap_eV": 1.21, "stable_charges": null, "transition_levels": [{"charges": "+1/0", "above_valence_band_eV": null, "below_conduction_band_eV": null}, {"charges": "0/-1", "above_valence_band_eV": null, "below_conduction_band_eV": null}, {"charges": "-1/-2", "above_valence_band_eV": null, "below_conduction_band_eV": null}, {"charges": "-2/-3", "above_valence_band_eV": null, "below_conduction_band_eV": null}]}}, "DD-RSH-CAM": {"method": {"name": "DD-RSH-CAM supercell at one k-point, with the atoms relaxed from where r²SCAN+rVV10 left them after a search in PBEsol, and also from where the other hybrid did, and corrected for its size, with r²SCAN+rVV10's changes of energy in a larger supercell of 114 atoms at four k-points", "program": "Our DFT code, after the semilocal runs in VASP 6.6.1, with our own scripts for the search, the relaxations and the size correction", "known_error": "As it's run here, against 16 measured levels of s and p elements on a site (13 in Si or Ge), this method was 0.10 eV off on average, or 10% of the gap (42% at worst), and mostly too high, where guessing mid-gap is 31% off. That passed our mark. It gave no value for 2 more. The tests of the method as it's run here weren't blind: the calculation, and our rules for which values count, were refined after results on those cases had been seen, though nothing was fitted to them."}, "values": {"host_band_gap_eV": 1.14, "stable_charges": null, "transition_levels": [{"charges": "+1/0", "above_valence_band_eV": null, "below_conduction_band_eV": null}, {"charges": "0/-1", "above_valence_band_eV": null, "below_conduction_band_eV": null}, {"charges": "-1/-2", "above_valence_band_eV": null, "below_conduction_band_eV": null}, {"charges": "-2/-3", "above_valence_band_eV": null, "below_conduction_band_eV": null}]}}}, "explaining_quantities": {"about": "These are for the first supercell, and the charges that came out stable, except those whose energy is only an estimate. Each functional relaxes from the last one's structure, and stops once it's predicted to gain under 8 meV more (16 in r²SCAN, after its first step), so distances may be a few hundredths of an Å off its own minimum, or still the last one's. One k-point can split bonds that should be equal, by as much as 6% for a soft centre in a narrow gap, and so a splitting of that size doesn't show a real distortion. A guest's move off its site may be false too. Orbitals are Kohn–Sham ones at the supercell's one k-point, which misses the band edges, and count from that functional's own valence-band top with no correction for the cell's charge, so they aren't transition levels. The nearest atoms needn't all be bonded.", "host_band_edges_on_r²SCAN+rVV10's_structure_with_the_mean_potentials_aligned": {"r²SCAN+rVV10": {"valence_band_top_eV": 0.0, "conduction_band_bottom_eV": 0.86}, "HSE06": {"valence_band_top_eV": -0.25, "conduction_band_bottom_eV": 0.94}}, "host_static_permittivity_in_r²SCAN_principal_values": [8.9, 20.4, 20.4], "r²SCAN+rVV10": {"moments_and_shares": "within VASP's atomic spheres", "nearest_atoms_of_the_replaced_atom_Å": {"Te": [2.71, 2.71, 2.72, 2.72, 2.72, 2.72]}, "by_charge": {"+2": {"is_settled": false, "nearest_atoms_Å": {"Te": [2.72, 2.73, 2.73, 2.75, 2.78, 2.78]}, "guest_off_its_site_Å": 0.18, "largest_move_of_a_host_atom_Å": 0.25, "the_cell's_moment_μB": 2, "moment_on_the_guest_μB": 0.02, "highest_filled_orbital": {"eV": -0.14, "percent_on_the_guest": 1}, "lowest_empty_orbital": {"eV": -0.01, "percent_on_the_guest": 4}}, "+1": {"is_settled": false, "nearest_atoms_Å": {"Te": [2.68, 2.69, 2.69, 2.7, 3.26, 3.28], "Mo": [2.84, 2.85]}, "guest_off_its_site_Å": 1.03, "largest_move_of_a_host_atom_Å": 0.36, "the_cell's_moment_μB": 1, "moment_on_the_guest_μB": 0.02, "highest_filled_orbital": {"eV": -0.06, "percent_on_the_guest": 4}, "lowest_empty_orbital": {"eV": 0.14, "percent_on_the_guest": 3}}, "0": {"is_settled": false, "nearest_atoms_Å": {"Te": [2.68, 2.68, 2.69, 2.69, 3.29, 3.3], "Mo": [2.8, 2.82]}, "guest_off_its_site_Å": 1.06, "largest_move_of_a_host_atom_Å": 0.37, "the_cell's_moment_μB": 0, "highest_filled_orbital": {"eV": 0.14, "percent_on_the_guest": 3}, "lowest_empty_orbital": {"eV": 0.51, "percent_on_the_guest": 0}}, "-1": {"is_settled": false, "nearest_atoms_Å": {"Te": [2.66, 2.66, 2.66, 2.67, 3.29], "Mo": [2.92, 2.93]}, "guest_off_its_site_Å": 0.91, "largest_move_of_a_host_atom_Å": 0.19, "the_cell's_moment_μB": 3, "moment_on_the_guest_μB": 0.01, "highest_filled_orbital": {"eV": 0.26, "percent_on_the_guest": 2}, "lowest_empty_orbital": {"eV": 0.52, "percent_on_the_guest": 2}}, "-2": {"is_settled": false, "nearest_atoms_Å": {"Te": [2.66, 2.66, 2.66, 2.67], "Mo": [2.85, 2.87]}, "guest_off_its_site_Å": 0.97, "largest_move_of_a_host_atom_Å": 0.19, "the_cell's_moment_μB": 2, "moment_on_the_guest_μB": 0.01, "highest_filled_orbital": {"eV": 0.51, "percent_on_the_guest": 2}, "lowest_empty_orbital": {"eV": 0.88, "percent_on_the_guest": 1}}, "-3": {"is_settled": false, "nearest_atoms_Å": {"Te": [2.74, 2.74, 2.75, 2.77, 2.8, 2.81]}, "guest_off_its_site_Å": 0.12, "largest_move_of_a_host_atom_Å": 0.24, "the_cell's_moment_μB": 1, "moment_on_the_guest_μB": 0.0, "highest_filled_orbital": {"eV": 0.68, "percent_on_the_guest": 1}, "lowest_empty_orbital": {"eV": 1.08, "percent_on_the_guest": 0}}}}, "HSE06": {"moments_and_shares": "Hirshfeld's and Voronoi's, in our DFT code", "nearest_atoms_of_the_replaced_atom_Å": {"Te": [2.7, 2.7, 2.71, 2.71, 2.71, 2.71]}, "by_charge": {"+1": {"is_settled": false, "nearest_atoms_Å": {"Te": [2.68, 2.68, 2.69, 2.69, 3.23, 3.24], "Mo": [2.86, 2.88]}, "guest_off_its_site_Å": 1.01, "largest_move_of_a_host_atom_Å": 0.38, "the_cell's_moment_μB": 1, "moment_on_the_guest_μB": 0.03, "highest_filled_orbital": {"eV": -0.1, "percent_on_the_guest": 5}, "lowest_empty_orbital": {"eV": 0.46, "percent_on_the_guest": 5}}, "0": {"is_settled": false, "nearest_atoms_Å": {"Te": [2.66, 2.67, 2.67, 2.67, 3.27, 3.28], "Mo": [2.86, 2.88]}, "guest_off_its_site_Å": 1.03, "largest_move_of_a_host_atom_Å": 0.38, "the_cell's_moment_μB": 2, "moment_on_the_guest_μB": 0.04, "highest_filled_orbital": {"eV": 0.05, "percent_on_the_guest": 6}, "lowest_empty_orbital": {"eV": 0.73, "percent_on_the_guest": 4}}, "-1": {"is_settled": false, "nearest_atoms_Å": {"Te": [2.66, 2.66, 2.66, 2.66], "Mo": [2.77, 2.78]}, "guest_off_its_site_Å": 1.14, "largest_move_of_a_host_atom_Å": 0.38, "the_cell's_moment_μB": 1, "moment_on_the_guest_μB": 0.02, "highest_filled_orbital": {"eV": 0.33, "percent_on_the_guest": 5}, "lowest_empty_orbital": {"eV": 1.13, "percent_on_the_guest": 1}}, "-2": {"is_settled": false, "nearest_atoms_Å": {"Te": [2.65, 2.65, 2.66, 2.66], "Mo": [2.86, 2.88]}, "guest_off_its_site_Å": 0.97, "largest_move_of_a_host_atom_Å": 0.19, "the_cell's_moment_μB": 2, "moment_on_the_guest_μB": 0.03, "highest_filled_orbital": {"percent_on_the_guest": 4}, "lowest_empty_orbital": {"eV": 1.27, "percent_on_the_guest": 1}}, "-3": {"is_settled": false, "nearest_atoms_Å": {"Te": [2.74, 2.75, 2.75, 2.77, 2.8, 2.81]}, "guest_off_its_site_Å": 0.12, "largest_move_of_a_host_atom_Å": 0.24, "the_cell's_moment_μB": 1, "moment_on_the_guest_μB": 0.01, "highest_filled_orbital": {"eV": 0.78, "percent_on_the_guest": 4}, "lowest_empty_orbital": {"eV": 1.43, "percent_on_the_guest": 0}}}}, "DD-RSH-CAM": {"moments_and_shares": "Hirshfeld's and Voronoi's, in our DFT code", "nearest_atoms_of_the_replaced_atom_Å": {"Te": [2.7, 2.7, 2.71, 2.71, 2.71, 2.71]}, "by_charge": {"+1": {"is_settled": false, "nearest_atoms_Å": {"Te": [2.7, 2.7, 2.7, 2.71, 3.23, 3.24], "Mo": [2.87, 2.88]}, "guest_off_its_site_Å": 1.0, "largest_move_of_a_host_atom_Å": 0.37, "the_cell's_moment_μB": 1, "moment_on_the_guest_μB": 0.03, "highest_filled_orbital": {"eV": -0.07, "percent_on_the_guest": 4}, "lowest_empty_orbital": {"eV": 0.47, "percent_on_the_guest": 5}}, "0": {"is_settled": false, "nearest_atoms_Å": {"Te": [2.68, 2.68, 2.68, 2.69, 3.27, 3.28], "Mo": [2.87, 2.88]}, "guest_off_its_site_Å": 1.02, "largest_move_of_a_host_atom_Å": 0.37, "the_cell's_moment_μB": 2, "moment_on_the_guest_μB": 0.04, "highest_filled_orbital": {"eV": 0.05, "percent_on_the_guest": 5}, "lowest_empty_orbital": {"eV": 0.71, "percent_on_the_guest": 4}}, "-1": {"is_settled": false, "nearest_atoms_Å": {"Te": [2.73, 2.74, 2.74, 2.74, 2.88, 2.92]}, "guest_off_its_site_Å": 0.32, "largest_move_of_a_host_atom_Å": 0.21, "the_cell's_moment_μB": 3, "moment_on_the_guest_μB": 0.04, "highest_filled_orbital": {"eV": 0.25, "percent_on_the_guest": 4}, "lowest_empty_orbital": {"eV": 0.89, "percent_on_the_guest": 2}}, "-2": {"is_settled": false, "nearest_atoms_Å": {"Te": [2.67, 2.67, 2.67, 2.67, 3.33], "Mo": [2.88, 2.89]}, "guest_off_its_site_Å": 0.96, "largest_move_of_a_host_atom_Å": 0.19, "the_cell's_moment_μB": 2, "moment_on_the_guest_μB": 0.02, "highest_filled_orbital": {"eV": 0.48, "percent_on_the_guest": 4}, "lowest_empty_orbital": {"eV": 1.18, "percent_on_the_guest": 1}}, "-3": {"is_settled": false, "nearest_atoms_Å": {"Te": [2.75, 2.76, 2.76, 2.78, 2.81, 2.81]}, "guest_off_its_site_Å": 0.12, "largest_move_of_a_host_atom_Å": 0.24, "the_cell's_moment_μB": 1, "moment_on_the_guest_μB": 0.01, "highest_filled_orbital": {"eV": 0.71, "percent_on_the_guest": 4}, "lowest_empty_orbital": {"eV": 1.39, "percent_on_the_guest": 0}}}}}, "structure": {"host": {"relaxed_in": "r²SCAN+rVV10", "relaxed_by": "our DFT code", "cell": {"a": 3.542, "c": 14.181}, "sites": [["Mo", "2c", "1/3", "2/3", 0.25], ["Te", "4f", "1/3", "2/3", 0.6235]], "starting_structure": "a measured one from the Crystallography Open Database"}, "defect_in_r²SCAN+rVV10": {"supercell_vectors_Å": [[10.627, 0.0, 0.0], [5.313, 9.203, 0.0], [0.0, 0.0, 14.181]], "the_16_nearest_atoms_from_the_guest_by_charge_Å": {"+2, not settled": [["Te", -0.15, 2.08, -1.75], ["Te", -0.15, 2.09, 1.75], ["Te", 1.74, -1.21, 1.72], ["Te", 1.74, -1.22, -1.74], ["Te", -1.96, -1.17, -1.6], ["Te", -1.96, -1.17, 1.59], ["Mo", 1.67, 3.2, 0.0], ["Mo", 3.64, -0.2, -0.01], ["Mo", -1.97, 3.14, 0.0], ["Mo", 1.76, -3.33, -0.01], ["Mo", -3.93, -0.13, -0.01], ["Mo", -2.04, -3.39, 0.0], ["Te", 3.35, 1.9, 1.75], ["Te", 3.35, 1.91, -1.76], ["Te", -3.67, 1.95, 1.77], ["Te", -3.67, 1.95, -1.78]], "+1, not settled": [["Te", 0.97, -1.71, -1.82], ["Te", -0.99, 1.7, -1.84], ["Te", -0.99, 1.69, 1.85], ["Te", 0.97, -1.71, 1.84], ["Mo", 0.81, 2.72, 0.01], ["Mo", 2.77, -0.66, 0.01], ["Te", -2.53, -1.47, -1.45], ["Te", -2.53, -1.47, 1.49], ["Te", 2.61, 1.5, -1.7], ["Te", 2.61, 1.5, 1.73], ["Mo", -2.78, 2.74, 0.02], ["Mo", 0.99, -3.8, 0.01], ["Mo", -4.6, -0.47, 0.02], ["Mo", -2.69, -3.76, 0.02], ["Te", -4.43, 1.54, -1.8], ["Te", -4.43, 1.54, 1.84]], "0, not settled": [["Te", 0.94, -1.73, -1.82], ["Te", -1.02, 1.68, -1.83], ["Te", -1.02, 1.67, 1.84], ["Te", 0.94, -1.73, 1.83], ["Mo", 0.8, 2.68, 0.01], ["Mo", 2.74, -0.65, 0.01], ["Te", -2.55, -1.48, -1.45], ["Te", -2.55, -1.49, 1.48], ["Te", 2.6, 1.5, -1.71], ["Te", 2.6, 1.5, 1.73], ["Mo", -2.81, 2.73, 0.01], ["Mo", 0.97, -3.82, 0.01], ["Mo", -4.62, -0.51, 0.01], ["Mo", -2.73, -3.77, 0.01], ["Te", -4.45, 1.51, -1.8], ["Te", 0.84, 4.61, -1.86]], "-1, not settled": [["Te", -0.85, 1.73, -1.83], ["Te", -0.85, 1.71, 1.85], ["Te", 1.07, -1.62, -1.82], ["Te", 1.05, -1.61, 1.85], ["Mo", 0.95, 2.76, 0.02], ["Mo", 2.87, -0.58, 0.02], ["Te", -2.48, -1.45, -1.6], ["Te", -2.51, -1.47, 1.68], ["Te", 2.71, 1.55, -1.71], ["Te", 2.71, 1.55, 1.75], ["Mo", -2.6, 2.75, 0.02], ["Mo", 1.07, -3.65, 0.02], ["Mo", -4.46, -0.48, 0.03], ["Mo", -2.62, -3.65, 0.03], ["Te", -4.32, 1.58, -1.76], ["Te", -4.32, 1.58, 1.8]], "-2, not settled": [["Te", -0.91, 1.69, -1.84], ["Te", 1.01, -1.64, -1.84], ["Te", 1.0, -1.64, 1.85], ["Te", -0.91, 1.68, 1.86], ["Mo", 0.89, 2.71, 0.01], ["Mo", 2.8, -0.59, 0.01], ["Te", -2.53, -1.47, -1.61], ["Te", -2.54, -1.48, 1.64], ["Te", 2.67, 1.54, -1.73], ["Te", 2.67, 1.54, 1.75], ["Mo", -2.65, 2.73, 0.01], ["Mo", 1.03, -3.69, 0.01], ["Mo", -4.5, -0.52, 0.01], ["Mo", -2.68, -3.66, 0.02], ["Te", -4.37, 1.55, -1.76], ["Te", -4.37, 1.55, 1.79]], "-3, not settled": [["Te", -0.06, 2.06, -1.79], ["Te", -0.06, 2.05, 1.82], ["Te", 1.77, -1.17, -1.75], ["Te", -1.83, -1.13, 1.74], ["Te", -1.86, -1.15, -1.75], ["Te", 1.79, -1.18, 1.82], ["Mo", 1.67, 3.17, 0.02], ["Mo", -1.82, 3.13, 0.02], ["Mo", 3.66, -0.24, 0.03], ["Mo", 1.81, -3.27, 0.03], ["Mo", -3.76, -0.17, 0.01], ["Mo", -1.91, -3.28, 0.02], ["Te", 3.43, 1.91, -1.69], ["Te", 3.43, 1.91, 1.74], ["Te", -3.57, 1.94, -1.74], ["Te", -3.56, 1.94, 1.77]]}}}, "notes": {"on all the methods": ["Charges from +2 to −4 were calculated, in a supercell of 54 atoms whose images lie 10.6 Å apart. There, at one mean-value k-point, away from Γ, VASP relaxed 124 defect structures with PBEsol, and then, with r²SCAN+rVV10, the best at each charge that the defect held. A relaxation stops, often at its first step in the second functional, once it is predicted to gain under 4 meV more in the first or 8 meV in the second (16 after its first step), and that gain is counted. One that runs out of steps may have up to 50 meV left. The size correction (after Kumagai and Oba) uses a static permittivity of 9 to 20 by axis. That correction takes the crystal as uniform, and served for the search's comparisons of sites, structures and spins in PBEsol and r²SCAN+rVV10, and for relaxation energies. For the formation energies and levels it was then replaced, in each functional and supercell, by a like correction for a Gaussian charge in a stack of dielectric slabs, one for each layer, with 0.5 Å of vacuum between them and the same overall permittivities. That includes a dipole across the nearest gap between layers, whose size was matched to the far atoms' potentials. None of the tests against measurements used the slabs. Of the structures in PBEsol, 76 began from random distortions, at charges of +2, +1, 0, −1, −2, −3 and −4. Where PBEsol left other forms near the best there, the lowest few were relaxed in r²SCAN+rVV10 too. Last, six in PBEsol began from the best structure of a nearby charge. That stage, with its finds carried to nearby charges, lowered the first supercell's own state by 0.24 eV at +2. Since the first supercell's size can decide between close structures, nine more of them, at charges of +2, +1, −1 and −3, were relaxed in r²SCAN+rVV10 in a larger one too. Of those, one gave no usable energy. No clearly lower state came of that.", "Only the nearest neighbours are listed, so longer bonds may be left out.", "Every value leaves out spin–orbit coupling, which in r²SCAN+rVV10 hardly changes the host's gap.", "The host was relaxed with its symmetry kept. On a coarser k-mesh that both codes took, VASP's gap with the supercell's PAW files differs from our DFT code's in HSE06 by −0.004 eV (−0.3%), and in DD-RSH-CAM by +0.008 eV (+0.7%).", "DD-RSH-CAM's share of exact exchange comes from the electronic permittivity in r²SCAN, and wasn't made self-consistent. Fitted to the screening in the random-phase approximation on r²SCAN's bands, its inverse range is 1.32 Å⁻¹.", "The search can still miss a lower structure. In 91 settled defects of a random sample, twelve further random starting structures at each charge that they held lowered the least energy at some Fermi level by over 0.1 eV in 11, in r²SCAN's first supercell. The median of those falls was 0.4 eV (17% of the gap), and the largest 1.9 eV. Counting unstable charges too, 27 of 424 states fell by over 0.1 eV. This record's values include no such further random structures.", "At a charge of +2, the stage with random starts replaced the search's earlier state, for a gain of under 0.5 eV. That earlier state may not have gone on to any larger supercell or hybrid, where it could be the lower. ", "To scale any error here, 0.1 eV is 8.4% of this crystal's gap in HSE06. The tests and other runs of ours that the methods' notes cite mostly used earlier builds of the programs."], "on r²SCAN+rVV10": ["Aligned by the mean electrostatic potential, HSE06's valence-band top lies 0.25 eV below r²SCAN+rVV10's, and its conduction-band bottom 0.08 eV above r²SCAN+rVV10's, whose gap is 0.86 eV with the supercell's settings. Unless it is said below, a deep level stays put while those edges move, so its depth changes by that edge's shift.", "With r²SCAN+rVV10, VASP also relaxed the states that are stable or nearly so in a larger supercell, of 114 atoms whose images lie 15.4 Å apart, and corrected them likewise. That changed their energies by +0.41 eV at +2, +0.29 eV at +1, 0.00 eV at −1, 0.00 eV at −2 and −0.19 eV at −3. In that cell they and the perfect crystal were last relaxed with four k-points in place of one, which by itself changed their energies by up to 0.02 eV. One more state was run in that cell, but at a charge of 0, a carrier that was held in the first cell didn't stay localised there by our test, which can be too strict, so its energy is less sure. The results include those changes, while the structures and the relaxation that follows a capture are the first cell's. Any other charge takes the change of the nearest one that was repeated. Counting from the valence-band top, the first cell alone gave (+2/+1) at 0.18 eV; (+1/0) at 0.38 eV; (0/−1) at 0.65 eV; (−1/−2) at 0.83 eV. Not all of that is settled. A still larger cell might move (+2/+1), (+1/0), (0/−1) and (−2/−3) by up to as much again, either way.", "At a charge of −2, with two unpaired electrons and 77% of the atoms' spin on four Mo and two Te, it has 4 Te at 2.66 Å and 2 Mo at 2.86 Å, where Mo had 6 Te at 2.72 Å (of which 2 Te are now 3.34 to 3.37 Å away), and lies 1.0 Å off the site. At a charge of −1, with three unpaired electrons and 78% of the atoms' spin on five Mo and two Te, it has 4 Te at 2.66 Å and 2 Mo at 2.92 Å, where Mo had 6 Te at 2.72 Å (of which 2 Te are now 3.29 to 3.36 Å away), and lies 0.9 Å off the site. At a charge of −3, with one unpaired electron and 82% of the atoms' spin on five Mo, it has 6 Te at 2.74 to 2.81 Å, where Mo had 6 Te at 2.72 Å. At a charge of 0, it has 4 Te at 2.68 Å and 2 Mo at 2.81 Å, where Mo had 6 Te at 2.72 Å (of which 2 Te are now 3.30 Å away), and lies 1.1 Å off the site. At a charge of +1, with one unpaired electron and 77% of the atoms' spin on four Mo, it has 5 Te at 2.68 to 3.26 Å and 2 Mo at 2.85 Å, where Mo had 6 Te at 2.72 Å (of which 1 Te is now 3.28 Å away), and lies 1.0 Å off the site.", "At a charge of −2 the defect can capture a hole from the valence-band top, which frees 0.83 eV. The atoms then move, by 1.2 amu^½ Å in mass-weighted distance, and give 0.04 eV to phonons, so the emission peaks at 0.79 eV. They relax too little within the cell for the phonons' energy to be told from noise, but by a classical estimate the band is 0.11 eV wide at half its height at 300 K. As it came, that energy is 17 meV, for a Huang–Rhys factor of 2.4, which is only for information. The two states' parabolas cross 3.8 eV up, which is the classical barrier to capture without light. Any error in HSE06's gap passes into these energies. With so little relaxation the barrier can't be told from noise either. In our tests of an earlier version of this method in GaN, emission peaks were 0.15 to 0.9 eV too low, or 4 to 26% of its gap.", "Each layer's mean position in its plane was held, since in a supercell one defect can make whole layers slide, as it couldn't in a large crystal. The spin isn't settled, since in the first supercell, with three unpaired electrons the charge of +1 lies only about 0.13 eV higher than with one; and with two unpaired electrons the charge of 0 lies only about 0.04 eV higher than with none; and with one unpaired electron the charge of −1 lies only about 0.04 eV higher than with three. That near the conduction-band bottom, and at so high a charge, (−2/−3) may not lie in the gap at all, given the error of the correction for the cell's size.", "At a charge of +2 the last hole lies on the host, is repelled by the defect, and is bound by less than the valence-band top moves from r²SCAN to HSE06, so that charge isn't counted. At a charge of 0 the larger supercell gave no usable energy for its lowest state, so that charge's energy and levels aren't settled. That charge may be the lowest in mid-gap, so the energy there isn't settled. Whether a charge more positive than +1 is stable isn't known, since that turns on an energy that this method can't give.", "These numbers aren't settled, and are only for information. The charges that came out stable are +2, +1, 0, −1, −2 and −3. With the Fermi level at the valence-band top, the formation energy came out at 3.02 eV at a charge of +2 and 3.33 eV at 0. Counted from the valence-band top, the runs put the level (+2/+1) at 0.07 eV, the level (+1/0) at 0.24 eV and the level (0/−1) at 0.51 eV. In mid-gap the formation energy came out at 3.24 eV.", "The size correction reaches 1.6 eV in the first supercell, so the energy at a charge of −4 is less sure.", "The chemical potentials rest on energies at 0 K in r²SCAN+rVV10, by our DFT code, of the elements, the host and any competing phases, each relaxed within its symmetry and searched for lower magnetic states in small cells. Those phases were picked from lists of known and predicted crystals by earlier calculations and learned potentials' estimates, so one may have been missed. Unmeasured cells that seem to be only the host with a little of the guest weren't counted.", "This Zn has no valence electron left to give once the defect's charge is −2, so at 0 the further holes are on the host's atoms."], "on HSE06": ["Our DFT code then relaxed the perfect cell and twelve of the defect's structures in HSE06, on the same lattice but without dispersion forces. The perfect cell's atoms moved by up to 0.02 Å, which gained 0.13 eV, and the defect's structures were given the same moves beforehand. The valence-band top and the gap of 1.21 eV are HSE06's by our DFT code for the crystal's own cell, whose atoms were relaxed likewise, but on a k-mesh and with its symmetry kept. That widened the gap by 0.02 eV.", "The study in r²SCAN has these doubts. At a charge of +2 the last hole lies on the host, is repelled by the defect, and is bound by less than the valence-band top moves from r²SCAN to HSE06, so that charge isn't counted. At a charge of 0 the larger supercell gave no usable energy for its lowest state, so that charge's energy and levels aren't settled. That charge may be the lowest in mid-gap, so the energy there isn't settled. Whether a charge more positive than +1 is stable isn't known, since that turns on an energy that this method can't give. The hybrid started only from its structures and what those became in the other hybrid, so a level beside a charge of 0 isn't settled here either.", "At each structure's end our DFT code searched for a lower electronic state, with the net spin free. The atoms were held in that search, so it can miss a state that is lower only once they have moved. At a charge of −4 that search didn't finish.", "At a charge of −1 the defect was also relaxed from the structure and spin that it has in DD-RSH-CAM, which gave no clearly lower state that it holds tightly.", "With r²SCAN+rVV10, VASP also relaxed the states that are stable or nearly so in a larger supercell, of 114 atoms whose images lie 15.4 Å apart, and corrected them likewise. That changed their energies by +0.41 eV at +2, +0.29 eV at +1, 0.00 eV at −1, 0.00 eV at −2 and −0.19 eV at −3. In that cell they and the perfect crystal were last relaxed with four k-points in place of one, which by itself changed their energies by up to 0.02 eV. One more state was run in that cell, but at a charge of 0, a carrier that was held in the first cell didn't stay localised there by our test, which can be too strict, so its energy is less sure. HSE06 wasn't run in that cell, and its energies at those charges are given the same changes. A still larger cell might move a level by up to as much again, either way. Any other charge takes the change of the nearest one that was repeated.", "As the Fermi level rises through the gap, the defect's charge seems to go from +1 to 0, then −1, then −2, then −3. (+1/0) isn't settled, and came out 0.14 eV above the valence-band top and 1.07 eV below the conduction-band bottom. (0/−1) isn't settled, and came out 0.33 eV above the valence-band top and 0.88 eV below the conduction-band bottom. (−1/−2) isn't settled, and came out 0.76 eV above the valence-band top and 0.45 eV below the conduction-band bottom. (−2/−3) isn't settled, and came out 0.98 eV above the valence-band top and 0.22 eV below the conduction-band bottom.", "Counting from the valence-band top, the study from r²SCAN+rVV10's energies, in HSE06's gap of 1.19 eV on r²SCAN's structure, has (+2/+1) at 0.07 eV; (+1/0) at 0.24 eV; (0/−1) at 0.51 eV; (−1/−2) at 0.83 eV; (−2/−3) at 1.11 eV. Not all of that study's levels are settled.", "At a charge of −2, with two unpaired electrons and 84% of the atoms' spin on five Mo and two Te, it has 4 Te at 2.65 Å and 2 Mo at 2.87 Å, where Mo had 6 Te at 2.71 Å (of which 2 Te are now 3.35 Å away), and lies 1.0 Å off the site. At a charge of −1, with one unpaired electron and 91% of the atoms' spin on six Mo, it has 4 Te at 2.66 Å and 2 Mo at 2.77 Å, where Mo had 6 Te at 2.71 Å (of which 2 Te are now 3.36 Å away), and lies 1.1 Å off the site. At a charge of −3, with one unpaired electron and 85% of the atoms' spin on six Mo, it has 6 Te at 2.74 to 2.81 Å, where Mo had 6 Te at 2.71 Å. At a charge of 0, with two unpaired electrons and 86% of the atoms' spin on seven Mo, it has 4 Te at 2.67 Å and 2 Mo at 2.87 Å, where Mo had 6 Te at 2.71 Å (of which 2 Te are now 3.28 Å away), and lies 1.0 Å off the site. At a charge of +1, with one unpaired electron and 67% of the atoms' spin on four Mo, it has 6 Te at 2.68 to 3.24 Å and 2 Mo at 2.87 Å, where Mo had 6 Te at 2.71 Å, and lies 1.0 Å off the site.", "The defect's own relaxation in HSE06 gained 0.01 eV at +2, 0.03 eV at +1, 0.03 eV at 0, 0.02 eV at −1, 0.02 eV at −2, 0.03 eV at −3 and 0.02 eV at −4.", "The following capture's numbers are only for information, and aren't settled, since its level isn't. At a charge of −2 the defect can capture a hole from the valence-band top, which frees 0.76 eV. The atoms then move, by 4.2 amu^½ Å in mass-weighted distance, and give 0.16 eV to phonons, so the emission peaks at 0.60 eV. By the forces that set off that motion, the phonons' mean energy is 12 meV, and so the Huang–Rhys factor is 14. That makes the band 0.10 eV wide at half its height in the cold, and 0.22 eV at 300 K. The two states' parabolas cross 0.55 eV up, which is the classical barrier to capture without light. Any error in HSE06's gap passes into these energies.", "Each layer's mean position in its plane was held, since in a supercell one defect can make whole layers slide, as it couldn't in a large crystal. That near the conduction-band bottom, and at so high a charge, (−2/−3) may not lie in the gap at all, given the error of the correction for the cell's size.", "The search can miss holes that are trapped on separate anions, and the hybrid was given a further start for them only where its notes say so, on one choice of atoms. So a state with several holes may lie lower than any here, by some tenths of an eV or more, which would move or add levels on the valence band's side."], "on DD-RSH-CAM": ["Our DFT code then relaxed the perfect cell and twelve of the defect's structures in DD-RSH-CAM, on the same lattice but without dispersion forces. The perfect cell's atoms moved by up to 0.02 Å, which gained 0.09 eV, and the defect's structures were given the same moves beforehand. The valence-band top and the gap of 1.14 eV are DD-RSH-CAM's by our DFT code for the crystal's own cell, whose atoms were relaxed likewise, but on a k-mesh and with its symmetry kept. That widened the gap by 0.01 eV. DD-RSH-CAM's share of exact exchange falls from 100% at short range to 6% at long range, which is the inverse of the crystal's electronic permittivity, and is half way between at 0.4 Å. Where a band edge is made of d levels whose shell isn't full, DD-RSH-CAM's gap can be far too wide: by 1 to 3 eV in the monoxides from MnO to NiO (Liu et al., 2020, J. Phys.: Condens. Matter 32, 015502). In our tests it is 0.7 eV too wide in TiO₂, whose shell is empty, and in LiCoO₂, whose cobalt has no moment, it is 6.5 eV where HSE06 gives 4.2.", "The study in r²SCAN has these doubts. At a charge of +2 the last hole lies on the host, is repelled by the defect, and is bound by less than the valence-band top moves from r²SCAN to HSE06, so that charge isn't counted. At a charge of 0 the larger supercell gave no usable energy for its lowest state, so that charge's energy and levels aren't settled. That charge may be the lowest in mid-gap, so the energy there isn't settled. Whether a charge more positive than +1 is stable isn't known, since that turns on an energy that this method can't give. The hybrid started only from its structures and what those became in the other hybrid, so a level beside a charge of 0 isn't settled here either.", "At each structure's end our DFT code searched for a lower electronic state, with the net spin free. The atoms were held in that search, so it can miss a state that is lower only once they have moved. At a charge of −4 it found a state 0.30 eV lower, with a net moment of 2.0 μB, which isn't counted, since the host's atoms take moments in it.", "At a charge of −1 the defect was also relaxed from the structure and spin that it has in HSE06, which gave no clearly lower state that it holds tightly.", "With r²SCAN+rVV10, VASP also relaxed the states that are stable or nearly so in a larger supercell, of 114 atoms whose images lie 15.4 Å apart, and corrected them likewise. That changed their energies by +0.41 eV at +2, +0.29 eV at +1, 0.00 eV at −1, 0.00 eV at −2 and −0.19 eV at −3. In that cell they and the perfect crystal were last relaxed with four k-points in place of one, which by itself changed their energies by up to 0.02 eV. One more state was run in that cell, but at a charge of 0, a carrier that was held in the first cell didn't stay localised there by our test, which can be too strict, so its energy is less sure. DD-RSH-CAM wasn't run in that cell, and its energies at those charges are given the same changes. A still larger cell might move a level by up to as much again, either way. Any other charge takes the change of the nearest one that was repeated.", "As the Fermi level rises through the gap, the defect's charge seems to go from +1 to 0, then −1, then −2, then −3. (+1/0) isn't settled, and came out 0.13 eV above the valence-band top and 1.01 eV below the conduction-band bottom. (0/−1) isn't settled, and came out 0.32 eV above the valence-band top and 0.82 eV below the conduction-band bottom. (−1/−2) isn't settled, and came out 0.74 eV above the valence-band top and 0.40 eV below the conduction-band bottom. (−2/−3) isn't settled, and came out 0.87 eV above the valence-band top and 0.27 eV below the conduction-band bottom.", "Counting from the valence-band top, the study from r²SCAN+rVV10's energies, in HSE06's gap of 1.2 eV, has (+2/+1) at 0.07 eV; (+1/0) at 0.24 eV; (0/−1) at 0.51 eV; (−1/−2) at 0.83 eV; (−2/−3) at 1.11 eV. That puts (+2/+1) 1.12 eV, (+1/0) 0.95 eV, (0/−1) 0.68 eV, (−1/−2) 0.36 eV and (−2/−3) 0.08 eV below HSE06's conduction-band bottom. Not all of that study's levels are settled.", "At a charge of −2, with two unpaired electrons and 81% of the atoms' spin on five Mo and two Te, it has 4 Te at 2.67 Å and 2 Mo at 2.88 Å, where Mo had 6 Te at 2.71 Å (of which 2 Te are now 3.34 Å away), and lies 1.0 Å off the site. At a charge of −1, with three unpaired electrons and 71% of the atoms' spin on six Mo, it has 6 Te at 2.73 to 2.92 Å, where Mo had 6 Te at 2.71 Å, and lies 0.3 Å off the site. At a charge of −3, with one unpaired electron and 84% of the atoms' spin on six Mo, it has 6 Te at 2.75 to 2.81 Å, where Mo had 6 Te at 2.71 Å. At a charge of 0, with two unpaired electrons and 93% of the atoms' spin on eight Mo, it has 5 Te at 2.68 to 3.27 Å and 2 Mo at 2.88 Å, where Mo had 6 Te at 2.71 Å (of which 1 Te is now 3.28 Å away), and lies 1.0 Å off the site. At a charge of +1, with one unpaired electron and 73% of the atoms' spin on five Mo, it has 6 Te at 2.70 to 3.24 Å and 2 Mo at 2.87 Å, where Mo had 6 Te at 2.71 Å, and lies 1.0 Å off the site.", "The defect's own relaxation in DD-RSH-CAM gained 0.03 eV at +2, 0.04 eV at +1, 0.03 eV at 0, 0.13 eV at −1, 0.04 eV at −2, 0.04 eV at −3 and 0.02 eV at −4.", "The following capture's numbers are only for information, and aren't settled, since its level isn't. At a charge of −2 the defect can capture a hole from the valence-band top, which frees 0.74 eV. The atoms then move, by 5.7 amu^½ Å in mass-weighted distance, and give 0.16 eV to phonons, so the emission peaks at 0.58 eV. By the forces that set off that motion, the phonons' mean energy is 10 meV, and so the Huang–Rhys factor is 16. That makes the band 0.09 eV wide at half its height in the cold, and 0.22 eV at 300 K. The two states' parabolas cross 0.53 eV up, which is the classical barrier to capture without light. Any error in DD-RSH-CAM's gap passes into these energies.", "Each layer's mean position in its plane was held, since in a supercell one defect can make whole layers slide, as it couldn't in a large crystal. That near the conduction-band bottom, and at so high a charge, (−2/−3) may not lie in the gap at all, given the error of the correction for the cell's size.", "The search can miss holes that are trapped on separate anions, and the hybrid was given a further start for them only where its notes say so, on one choice of atoms. So a state with several holes may lie lower than any here, by some tenths of an eV or more, which would move or add levels on the valence band's side."]}, "run_times": ["HSE06 single point, with a search for lower states, in our DFT code (54 atoms): 1,432 s on 8 vCPUs (Intel Xeon).", "HSE06 relaxation, with a search for lower states, in our DFT code, 13 runs (54 atoms): 411 to 9,738 s each on 8 vCPUs (AMD EPYC, Intel Xeon).", "HSE06 band edges of the host in our DFT code (6 atoms): 5 s on 16 vCPUs (AMD EPYC).", "HSE06 relaxation of the host's own cell in our DFT code (6 atoms): 12 s on 8 vCPUs (AMD EPYC).", "HSE06 band edges of the host in our DFT code (6 atoms): 23 s on 8 vCPUs (Intel Xeon).", "DD-RSH-CAM single point, with a search for lower states, in our DFT code (54 atoms): 838 s on 8 vCPUs (Intel Xeon).", "DD-RSH-CAM relaxation, with a search for lower states, in our DFT code, 13 runs (54 atoms): 408 to 9,420 s each on 8 vCPUs (AMD EPYC, Intel Xeon).", "DD-RSH-CAM band edges of the host in our DFT code (6 atoms): 8 s on 16 vCPUs (AMD EPYC).", "DD-RSH-CAM relaxation of the host's own cell in our DFT code (6 atoms): 12 s on 8 vCPUs (AMD EPYC).", "DD-RSH-CAM band edges of the host in our DFT code (6 atoms): 22 s on 8 vCPUs (Intel Xeon).", "HSE06 single point, with a search for lower states, in our DFT code (54 atoms): 27 s on one H100.", "DD-RSH-CAM single point, with a search for lower states, in our DFT code (54 atoms): 29 s on one H100.", "HSE06 single point of a reference in our DFT code, 2 runs (1 to 2 atoms): 11 to 15 s each on 8 vCPUs (AMD EPYC).", "r²SCAN+rVV10 single point, with a search for lower states, in our DFT code, 7 runs (54 atoms): 244 to 1,378 s each on 8 vCPUs (AMD EPYC, Intel Xeon).", "r²SCAN+rVV10 single point of a reference in our DFT code, 2 runs (1 to 2 atoms): 4 s each on 8 vCPUs (AMD EPYC).", "G₀W₀ of the host in our DFT code (6 atoms): 19 s on 16 vCPUs (AMD EPYC).", "G₀W₀ of a doped supercell in our DFT code (54 atoms): 102 s on 16 vCPUs (AMD EPYC)."]}